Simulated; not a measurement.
{"material": "amorphous Ti₀.₇Si₀.₃O₁.₂₂N₀.₅₂ on 4H-SiC", "family": "amorphous insulators on GaN and silicon carbide", "design": {"channel": "4H-SiC", "host": "Ti", "guest": "Si", "share": 0.3, "nitrogen": 0.3}, "what": "one periodic stack of amorphous Ti₀.₇Si₀.₃O₁.₂₂N₀.₅₂ and 4H-SiC(0001), with two interfaces", "formula": "Ti28C120H24N24O56Si132", "method": "Quenched from the melt with the learned potential PET-MAD, and partly relaxed in r²SCAN with the channel's inner planes held. The barriers use this stack's line-up, HSE06 edges for the channel, and dielectric-dependent PBE0 edges for the vibrating glass. The channel is two mirrored halves, whose backs are capped with hydrogen and face each other across a gap.", "check_against_measurements": {"summary": "Barriers for holes were compared with 18 photoemission values from three groups, mostly of simple oxides on GaN. A change of insulator within one group's values was 0.63 eV off, against 1.03 eV for predicting no change, but among the metal oxides alone it was hardly better than predicting no change. Barriers for electrons failed the same check (1.6 eV off, no better than no change), and oxynitrides, the interface's own dipole and the other properties are unchecked.", "properties": {"barrier for holes": {"bar": "missed, with an error in a change of 0.63 eV, where 0.5 was allowed and predicting no change gives 1.03", "least_change_taken_as_resolved": "0.65 eV"}}, "failed": {"barrier for electrons": "an error in a change of 1.63 eV, against a bar of 0.50 and 1.60 for predicting no change"}}, "known_limit": "Against 12 measured cases on GaN and SiC, ten of this method's conduction edges were within about 0.8 eV, as often high as low. MgO's was about 3 eV too low, and that of an oxide of Al and Ti 1.5 eV too high. So a change in the barrier for electrons between insulators was no better than predicting none.", "caveats": ["By our own rule, a cell is partly crystallised if its cations' strongest Bragg peak is over half a perfect crystal's. Glassy ones have 0.15 to 0.4 of it, and some lie between.", "The hybrid's gaps of these glasses can miss those of real films by about 2 eV either way. Silica's is 9.9 eV against a measured 8.9 (Afanas'ev and Stesmans, 2000), and MgO's barriers on GaN are 2.3 eV for holes and 0.1 for electrons, against a measured 1.2 and 2.8 (Supardan and colleagues, 2019)."], "quench_ps": 13.8, "partly_crystallised": false, "strongest_bragg_peak_of_the_cations": 0.248, "barriers_ev": {"electrons": -0.611, "holes": 1.388}, "r2scan_gap_at_one_k_point_ev": 1.788, "largest_force_left_ev_angstrom": 0.115, "structure_from_learned_potential": {"lattice_angstrom": [[9.228, 5.328, 0.0], [-9.228, 5.328, 0.0], [0.0, 0.0, 44.797]], "sites_fractional": [["Si", 0.0058, 0.509, 0.6126], ["Si", 0.175, 0.8418, 0.6116], ["Si", 0.0035, 0.0018, 0.6117], ["Si", 0.1742, 0.3402, 0.614], ["Si", 0.3417, 0.6751, 0.6108], ["Si", 0.3419, 0.1749, 0.612], ["Si", 0.5061, 0.5105, 0.6104], ["Si", 0.6727, 0.841, 0.6098], ["Si", 0.5037, 0.0083, 0.6124], ["Si", 0.6727, 0.343, 0.611], ["Si", 0.8418, 0.6745, 0.6111], ["Si", 0.8374, 0.1664, 0.6131], ["C", 0.1729, 0.6727, 0.598], ["C", 0.3387, 0.0077, 0.5972], ["C", 0.1718, 0.1723, 0.5992], ["C", 0.337, 0.5047, 0.5975], ["C", 0.5057, 0.8419, 0.597], ["C", 0.5051, 0.3419, 0.5975], ["C", 0.6732, 0.673, 0.597], ["C", 0.8391, 0.005, 0.5965], ["C", 0.673, 0.1735, 0.5989], ["C", 0.8396, 0.5064, 0.5971], ["C", 0.0071, 0.8385, 0.597], ["C", 0.0045, 0.3379, 0.6002], ["Si", 0.1675, 0.6676, 0.5557], ["Si", 0.3339, 0.0011, 0.5555], ["Si", 0.1674, 0.1677, 0.5562], ["Si", 0.3333, 0.5002, 0.5555], ["Si", 0.5007, 0.8351, 0.5553], ["Si", 0.5006, 0.3347, 0.5554], ["Si", 0.6678, 0.6675, 0.5551], ["Si", 0.8342, 0.0008, 0.5552], ["Si", 0.6679, 0.1676, 0.5561], ["Si", 0.8345, 0.501, 0.5554], ["Si", 0.0012, 0.8341, 0.5554], ["Si", 0.0007, 0.3339, 0.5566], ["C", 0.1667, 0.5, 0.5416], ["C", 0.3333, 0.8333, 0.5416], ["C", 0.1667, 1.0, 0.5416], ["C", 0.3333, 0.3333, 0.5416], ["C", 0.5, 0.6667, 0.5416], ["C", 0.5, 0.1667, 0.5416], ["C", 0.6667, 0.5, 0.5416], ["C", 0.8333, 0.8333, 0.5416], ["C", 0.6667, 1.0, 0.5416], ["C", 0.8333, 0.3333, 0.5416], ["C", 0.0, 0.6667, 0.5416], ["C", 0.0, 0.1667, 0.5416], ["Si", 0.1667, 0.5, 0.4993], ["Si", 0.3333, 0.8333, 0.4993], ["Si", 0.1667, 1.0, 0.4993], ["Si", 0.3333, 0.3333, 0.4993], ["Si", 0.5, 0.6667, 0.4993], ["Si", 0.5, 0.1667, 0.4993], ["Si", 0.6667, 0.5, 0.4993], ["Si", 0.8333, 0.8333, 0.4993], ["Si", 0.6667, 1.0, 0.4993], ["Si", 0.8333, 0.3333, 0.4993], ["Si", 0.0, 0.6667, 0.4993], ["Si", 0.0, 0.1667, 0.4993], ["C", 0.1667, 0.6667, 0.4852], ["C", 0.3333, 0.0, 0.4852], ["C", 0.1667, 0.1667, 0.4852], ["C", 0.3333, 0.5, 0.4852], ["C", 0.5, 0.8333, 0.4852], ["C", 0.5, 0.3333, 0.4852], ["C", 0.6667, 0.6667, 0.4852], ["C", 0.8333, 0.0, 0.4852], ["C", 0.6667, 0.1667, 0.4852], ["C", 0.8333, 0.5, 0.4852], ["C", 0.0, 0.8333, 0.4852], ["C", 0.0, 0.3333, 0.4852], ["Si", 0.1667, 0.6667, 0.4431], ["Si", 0.3333, 0.0, 0.4431], ["Si", 0.1667, 0.1667, 0.4431], ["Si", 0.3333, 0.5, 0.4431], ["Si", 0.5, 0.8333, 0.4431], ["Si", 0.5, 0.3333, 0.4431], ["Si", 0.6667, 0.6667, 0.4431], ["Si", 0.8333, 0.0, 0.4431], ["Si", 0.6667, 0.1667, 0.4431], ["Si", 0.8333, 0.5, 0.4431], ["Si", 0.0, 0.8333, 0.4431], ["Si", 0.0, 0.3333, 0.4431], ["C", 1.0, 0.5, 0.4292], ["C", 0.1667, 0.8333, 0.4292], ["C", 0.0, 0.0, 0.4292], ["C", 0.1667, 0.3333, 0.4292], ["C", 0.3333, 0.6667, 0.4292], ["C", 0.3333, 0.1667, 0.4292], ["C", 0.5, 0.5, 0.4292], ["C", 0.6667, 0.8333, 0.4292], ["C", 0.5, 1.0, 0.4292], ["C", 0.6667, 0.3333, 0.4292], ["C", 0.8333, 0.6667, 0.4292], ["C", 0.8333, 0.1667, 0.4292], ["Si", 1.0, 0.5, 0.3869], ["Si", 0.1667, 0.8333, 0.3869], ["Si", 0.0, 0.0, 0.3869], ["Si", 0.1667, 0.3333, 0.3869], ["Si", 0.3333, 0.6667, 0.3869], ["Si", 0.3333, 0.1667, 0.3869], ["Si", 0.5, 0.5, 0.3869], ["Si", 0.6667, 0.8333, 0.3869], ["Si", 0.5, 1.0, 0.3869], ["Si", 0.6667, 0.3333, 0.3869], ["Si", 0.8333, 0.6667, 0.3869], ["Si", 0.8333, 0.1667, 0.3869], ["C", 0.1667, 0.6667, 0.3728], ["C", 0.3333, 0.0, 0.3728], ["C", 0.1667, 0.1667, 0.3728], ["C", 0.3333, 0.5, 0.3728], ["C", 0.5, 0.8333, 0.3728], ["C", 0.5, 0.3333, 0.3728], ["C", 0.6667, 0.6667, 0.3728], ["C", 0.8333, 0.0, 0.3728], ["C", 0.6667, 0.1667, 0.3728], ["C", 0.8333, 0.5, 0.3728], ["C", 0.0, 0.8333, 0.3728], ["C", 0.0, 0.3333, 0.3728], ["H", 0.1667, 0.6667, 0.349], ["H", 0.3333, 0.0, 0.349], ["H", 0.1667, 0.1667, 0.349], ["H", 0.3333, 0.5, 0.349], ["H", 0.5, 0.8333, 0.349], ["H", 0.5, 0.3333, 0.349], ["H", 0.6667, 0.6667, 0.349], ["H", 0.8333, 0.0, 0.349], ["H", 0.6667, 0.1667, 0.349], ["H", 0.8333, 0.5, 0.349], ["H", 0.0, 0.8333, 0.349], ["H", 0.0, 0.3333, 0.349], ["Si", 0.9924, 0.4989, 0.0003], ["Si", 0.1618, 0.8338, 0.9997], ["Si", 0.9932, 0.9967, 0.9999], ["Si", 0.1606, 0.3379, 0.998], ["Si", 0.3287, 0.6642, 0.0007], ["Si", 0.3286, 0.1658, 0.0021], ["Si", 0.4918, 0.4907, 0.9977], ["Si", 0.661, 0.8365, 0.9979], ["Si", 0.4924, 0.9964, 0.9978], ["Si", 0.6626, 0.3344, 0.0007], ["Si", 0.8306, 0.6666, 0.0011], ["Si", 0.8328, 0.1661, 0.0007], ["C", 0.162, 0.6661, 0.0135], ["C", 0.3302, 0.9988, 0.0143], ["C", 0.1604, 0.168, 0.0126], ["C", 0.3302, 0.4972, 0.0133], ["C", 0.4953, 0.8331, 0.0136], ["C", 0.4956, 0.3317, 0.0148], ["C", 0.6592, 0.6645, 0.0114], ["C", 0.8289, 0.9978, 0.0143], ["C", 0.6623, 0.1642, 0.0124], ["C", 0.8286, 0.5001, 0.0153], ["C", 0.9965, 0.8335, 0.0147], ["C", 0.9966, 0.3342, 0.0145], ["Si", 0.1658, 0.6667, 0.0559], ["Si", 0.3333, 0.9995, 0.0562], ["Si", 0.1651, 0.1672, 0.0557], ["Si", 0.3329, 0.4991, 0.0557], ["Si", 0.4996, 0.8338, 0.0558], ["Si", 0.4995, 0.3337, 0.0565], ["Si", 0.6646, 0.6661, 0.0551], ["Si", 0.8325, 0.9993, 0.0562], ["Si", 0.6656, 0.1658, 0.0556], ["Si", 0.8328, 0.5001, 0.0567], ["Si", 0.9996, 0.8335, 0.0564], ["Si", 0.9999, 0.3336, 0.0562], ["C", 0.1667, 0.5, 0.0701], ["C", 0.3333, 0.8333, 0.0701], ["C", 0.1667, 1.0, 0.0701], ["C", 0.3333, 0.3333, 0.0701], ["C", 0.5, 0.6667, 0.0701], ["C", 0.5, 0.1667, 0.0701], ["C", 0.6667, 0.5, 0.0701], ["C", 0.8333, 0.8333, 0.0701], ["C", 0.6667, 1.0, 0.0701], ["C", 0.8333, 0.3333, 0.0701], ["C", 0.0, 0.6667, 0.0701], ["C", 0.0, 0.1667, 0.0701], ["Si", 0.1667, 0.5, 0.1124], ["Si", 0.3333, 0.8333, 0.1124], ["Si", 0.1667, 1.0, 0.1124], ["Si", 0.3333, 0.3333, 0.1124], ["Si", 0.5, 0.6667, 0.1124], ["Si", 0.5, 0.1667, 0.1124], ["Si", 0.6667, 0.5, 0.1124], ["Si", 0.8333, 0.8333, 0.1124], ["Si", 0.6667, 1.0, 0.1124], ["Si", 0.8333, 0.3333, 0.1124], ["Si", 0.0, 0.6667, 0.1124], ["Si", 0.0, 0.1667, 0.1124], ["C", 0.1667, 0.6667, 0.1265], ["C", 0.3333, 0.0, 0.1265], ["C", 0.1667, 0.1667, 0.1265], ["C", 0.3333, 0.5, 0.1265], ["C", 0.5, 0.8333, 0.1265], ["C", 0.5, 0.3333, 0.1265], ["C", 0.6667, 0.6667, 0.1265], ["C", 0.8333, 0.0, 0.1265], ["C", 0.6667, 0.1667, 0.1265], ["C", 0.8333, 0.5, 0.1265], ["C", 0.0, 0.8333, 0.1265], ["C", 0.0, 0.3333, 0.1265], ["Si", 0.1667, 0.6667, 0.1686], ["Si", 0.3333, 0.0, 0.1686], ["Si", 0.1667, 0.1667, 0.1686], ["Si", 0.3333, 0.5, 0.1686], ["Si", 0.5, 0.8333, 0.1686], ["Si", 0.5, 0.3333, 0.1686], ["Si", 0.6667, 0.6667, 0.1686], ["Si", 0.8333, 0.0, 0.1686], ["Si", 0.6667, 0.1667, 0.1686], ["Si", 0.8333, 0.5, 0.1686], ["Si", 0.0, 0.8333, 0.1686], ["Si", 0.0, 0.3333, 0.1686], ["C", 1.0, 0.5, 0.1825], ["C", 0.1667, 0.8333, 0.1825], ["C", 0.0, 0.0, 0.1825], ["C", 0.1667, 0.3333, 0.1825], ["C", 0.3333, 0.6667, 0.1825], ["C", 0.3333, 0.1667, 0.1825], ["C", 0.5, 0.5, 0.1825], ["C", 0.6667, 0.8333, 0.1825], ["C", 0.5, 1.0, 0.1825], ["C", 0.6667, 0.3333, 0.1825], ["C", 0.8333, 0.6667, 0.1825], ["C", 0.8333, 0.1667, 0.1825], ["Si", 1.0, 0.5, 0.2248], ["Si", 0.1667, 0.8333, 0.2248], ["Si", 0.0, 0.0, 0.2248], ["Si", 0.1667, 0.3333, 0.2248], ["Si", 0.3333, 0.6667, 0.2248], ["Si", 0.3333, 0.1667, 0.2248], ["Si", 0.5, 0.5, 0.2248], ["Si", 0.6667, 0.8333, 0.2248], ["Si", 0.5, 1.0, 0.2248], ["Si", 0.6667, 0.3333, 0.2248], ["Si", 0.8333, 0.6667, 0.2248], ["Si", 0.8333, 0.1667, 0.2248], ["C", 0.1667, 0.6667, 0.2389], ["C", 0.3333, 0.0, 0.2389], ["C", 0.1667, 0.1667, 0.2389], ["C", 0.3333, 0.5, 0.2389], ["C", 0.5, 0.8333, 0.2389], ["C", 0.5, 0.3333, 0.2389], ["C", 0.6667, 0.6667, 0.2389], ["C", 0.8333, 0.0, 0.2389], ["C", 0.6667, 0.1667, 0.2389], ["C", 0.8333, 0.5, 0.2389], ["C", 0.0, 0.8333, 0.2389], ["C", 0.0, 0.3333, 0.2389], ["H", 0.1667, 0.6667, 0.2628], ["H", 0.3333, 0.0, 0.2628], ["H", 0.1667, 0.1667, 0.2628], ["H", 0.3333, 0.5, 0.2628], ["H", 0.5, 0.8333, 0.2628], ["H", 0.5, 0.3333, 0.2628], ["H", 0.6667, 0.6667, 0.2628], ["H", 0.8333, 0.0, 0.2628], ["H", 0.6667, 0.1667, 0.2628], ["H", 0.8333, 0.5, 0.2628], ["H", 0.0, 0.8333, 0.2628], ["H", 0.0, 0.3333, 0.2628], ["O", 0.0286, 0.2352, 0.8127], ["Ti", 0.9774, 0.6486, 0.7379], ["Ti", 0.8776, 0.0595, 0.8205], ["Ti", 0.076, 0.8016, 0.8419], ["Ti", 0.3675, 0.0275, 0.6772], ["O", 0.495, 0.0226, 0.6482], ["O", 0.2319, 0.4876, 0.7887], ["N", 0.671, 0.9995, 0.911], ["O", 0.7873, 0.0549, 0.8551], ["O", 0.0988, 0.6613, 0.8601], ["O", 0.5098, 0.5358, 0.648], ["Ti", 0.9645, 0.103, 0.7272], ["O", 0.7272, 0.2661, 0.8103], ["O", 0.9736, 0.9785, 0.963], ["Ti", 0.2963, 0.183, 0.7256], ["Si", 0.4539, 0.3803, 0.9276], ["Ti", 0.6013, 0.0707, 0.8341], ["O", 0.839, 0.3876, 0.7005], ["O", 0.8547, 0.1673, 0.9641], ["Ti", 0.7836, 0.674, 0.8846], ["O", 0.6138, 0.6261, 0.7584], ["N", 0.6614, 0.8668, 0.9602], ["O", 0.3271, 0.922, 0.7528], ["N", 0.3567, 0.4438, 0.9084], ["N", 0.7975, 0.5128, 0.7512], ["Si", 0.043, 0.9454, 0.7761], ["N", 0.1951, 0.0222, 0.6974], ["O", 0.3282, 0.6572, 0.9646], ["N", 0.1961, 0.4614, 0.8506], ["O", 0.6331, 0.2295, 0.7558], ["N", 0.3651, 0.6849, 0.6489], ["Ti", 0.8351, 0.9998, 0.9346], ["N", 0.3486, 0.8483, 0.6979], ["Ti", 0.0528, 0.8772, 0.6739], ["N", 0.3815, 0.6913, 0.7474], ["N", 0.9812, 0.9825, 0.6494], ["O", 0.8397, 0.9689, 0.6993], ["O", 0.0059, 0.4728, 0.8104], ["O", 0.062, 0.2468, 0.7021], ["O", 0.4439, 0.3491, 0.8534], ["Ti", 0.3177, 0.0187, 0.9431], ["O", 0.1552, 0.9656, 0.9134], ["Ti", 0.8354, 0.5182, 0.6717], ["Si", 0.2384, 0.0829, 0.8866], ["Si", 0.4132, 0.8556, 0.7326], ["N", 0.1011, 0.078, 0.7503], ["O", 0.2275, 0.9755, 0.8587], ["N", 0.4349, 0.7577, 0.9123], ["O", 0.9135, 0.6542, 0.9129], ["Ti", 0.9768, 0.3354, 0.9397], ["N", 0.157, 0.8525, 0.9616], ["O", 0.9194, 0.3817, 0.8628], ["Ti", 0.8125, 0.4799, 0.9402], ["Ti", 0.5792, 0.8435, 0.8809], ["O", 0.951, 0.7878, 0.7585], ["O", 0.1062, 0.6107, 0.7547], ["O", 0.9453, 0.1818, 0.9109], ["Ti", 0.4978, 0.3606, 0.677], ["O", 0.8538, 0.8582, 0.914], ["O", 0.1912, 0.3503, 0.6506], ["O", 0.6758, 0.3705, 0.6473], ["O", 0.4987, 0.8859, 0.8499], ["Ti", 0.9881, 0.8197, 0.9382], ["Ti", 0.7889, 0.1954, 0.8899], ["Si", 0.3143, 0.9224, 0.7892], ["Ti", 0.3054, 0.5738, 0.9278], ["O", 0.9301, 0.9376, 0.8016], ["N", 0.1877, 0.8534, 0.6503], ["O", 0.6429, 0.4485, 0.8033], ["O", 0.6608, 0.3532, 0.9648], ["O", 0.1508, 0.3575, 0.9614], ["N", 0.3998, 0.2043, 0.9077], ["O", 0.907, 0.647, 0.8123], ["Ti", 0.7613, 0.6102, 0.7806], ["O", 0.1979, 0.5275, 0.6945], ["O", 0.5854, 0.9669, 0.7385], ["N", 0.4785, 0.2085, 0.7031], ["N", 0.6732, 0.8397, 0.6486], ["O", 0.3308, 0.1651, 0.9654], ["O", 0.7071, 0.012, 0.8009], ["Ti", 0.4726, 0.5873, 0.732], ["O", 0.2799, 0.7598, 0.7988], ["O", 0.3683, 0.1935, 0.6482], ["N", 0.9668, 0.4831, 0.9625], ["N", 0.8125, 0.3326, 0.9173], ["Si", 0.2018, 0.3813, 0.6867], ["N", 0.4594, 0.0634, 0.8047], ["Ti", 0.6953, 0.1015, 0.766], ["O", 0.1238, 0.5056, 0.9069], ["Si", 0.2467, 0.6328, 0.7735], ["O", 0.5372, 0.6898, 0.698], ["O", 0.8434, 0.6696, 0.9645], ["O", 0.402, 0.2484, 0.7628], ["Si", 0.543, 0.8941, 0.9387], ["O", 0.4703, 0.4581, 0.9609], ["Si", 0.1144, 0.4111, 0.8161], ["Ti", 0.8369, 0.4492, 0.8281], ["O", 0.6221, 0.4641, 0.9132], ["N", 0.3483, 0.3791, 0.705], ["O", 0.0078, 0.5285, 0.649], ["Si", 0.5219, 0.6934, 0.6623], ["O", 0.8705, 0.167, 0.7517], ["N", 0.4707, 0.9825, 0.9584], ["O", 0.6405, 0.7123, 0.8735], ["O", 0.1661, 0.176, 0.8741], ["Si", 0.8317, 0.9848, 0.6632], ["Ti", 0.5397, 0.2583, 0.7882], ["Ti", 0.2214, 0.6912, 0.6741], ["O", 0.1628, 0.9251, 0.7972], ["Si", 0.0866, 0.5077, 0.8711], ["O", 0.9321, 0.8027, 0.8604], ["Ti", 0.2957, 0.3698, 0.8698], ["Ti", 0.5727, 0.328, 0.8778], ["N", 0.62, 0.1888, 0.8666], ["Ti", 0.6856, 0.3578, 0.7214], ["O", 0.9979, 0.6903, 0.6967], ["O", 0.8555, 0.6777, 0.6476], ["O", 0.7464, 0.5037, 0.8621], ["O", 0.8347, 0.1318, 0.6493], ["N", 0.6686, 0.4908, 0.6958]]}, "structure_after_r2scan": {"lattice_angstrom": [[9.228, 5.328, 0.0], [-9.228, 5.328, 0.0], [0.0, 0.0, 44.797]], "sites_fractional": [["Si", 0.0046, 0.5045, 0.6127], ["Si", 0.1736, 0.837, 0.6117], ["Si", 0.0016, 0.9974, 0.6121], ["Si", 0.1717, 0.3348, 0.6139], ["Si", 0.3404, 0.6698, 0.6109], ["Si", 0.3396, 0.1706, 0.6121], ["Si", 0.5049, 0.5062, 0.6104], ["Si", 0.6708, 0.837, 0.6098], ["Si", 0.5018, 0.0041, 0.6125], ["Si", 0.6707, 0.3385, 0.6109], ["Si", 0.8399, 0.6699, 0.6115], ["Si", 0.8362, 0.1627, 0.6132], ["C", 0.1719, 0.6687, 0.5981], ["C", 0.337, 0.0039, 0.5974], ["C", 0.1697, 0.1681, 0.5993], ["C", 0.3354, 0.5001, 0.5976], ["C", 0.5038, 0.8381, 0.5971], ["C", 0.5035, 0.338, 0.5976], ["C", 0.672, 0.6695, 0.5972], ["C", 0.8378, 0.0016, 0.5967], ["C", 0.6716, 0.1696, 0.5991], ["C", 0.8382, 0.5026, 0.5974], ["C", 0.0056, 0.8347, 0.5974], ["C", 0.0032, 0.3342, 0.6003], ["Si", 0.1675, 0.667, 0.5557], ["Si", 0.3336, 0.0005, 0.5556], ["Si", 0.167, 0.1668, 0.5563], ["Si", 0.333, 0.4993, 0.5555], ["Si", 0.5003, 0.8345, 0.5554], ["Si", 0.5002, 0.3342, 0.5554], ["Si", 0.6678, 0.6669, 0.5552], ["Si", 0.8341, 0.0003, 0.5552], ["Si", 0.6677, 0.1669, 0.5561], ["Si", 0.8344, 0.5005, 0.5555], ["Si", 0.001, 0.8335, 0.5555], ["Si", 0.0003, 0.3331, 0.5566], ["C", 0.1667, 0.5, 0.5416], ["C", 0.3333, 0.8333, 0.5416], ["C", 0.1667, 1.0, 0.5416], ["C", 0.3333, 0.3333, 0.5416], ["C", 0.5, 0.6667, 0.5416], ["C", 0.5, 0.1667, 0.5416], ["C", 0.6667, 0.5, 0.5416], ["C", 0.8333, 0.8333, 0.5416], ["C", 0.6667, 1.0, 0.5416], ["C", 0.8333, 0.3333, 0.5416], ["C", 0.0, 0.6667, 0.5416], ["C", 0.0, 0.1667, 0.5416], ["Si", 0.1667, 0.5, 0.4993], ["Si", 0.3333, 0.8333, 0.4993], ["Si", 0.1667, 1.0, 0.4993], ["Si", 0.3333, 0.3333, 0.4993], ["Si", 0.5, 0.6667, 0.4993], ["Si", 0.5, 0.1667, 0.4993], ["Si", 0.6667, 0.5, 0.4993], ["Si", 0.8333, 0.8333, 0.4993], ["Si", 0.6667, 1.0, 0.4993], ["Si", 0.8333, 0.3333, 0.4993], ["Si", 0.0, 0.6667, 0.4993], ["Si", 0.0, 0.1667, 0.4993], ["C", 0.1667, 0.6667, 0.4852], ["C", 0.3333, 0.0, 0.4852], ["C", 0.1667, 0.1667, 0.4852], ["C", 0.3333, 0.5, 0.4852], ["C", 0.5, 0.8333, 0.4852], ["C", 0.5, 0.3333, 0.4852], ["C", 0.6667, 0.6667, 0.4852], ["C", 0.8333, 0.0, 0.4852], ["C", 0.6667, 0.1667, 0.4852], ["C", 0.8333, 0.5, 0.4852], ["C", 0.0, 0.8333, 0.4852], ["C", 0.0, 0.3333, 0.4852], ["Si", 0.1667, 0.6667, 0.4431], ["Si", 0.3333, 0.0, 0.4431], ["Si", 0.1667, 0.1667, 0.4431], ["Si", 0.3333, 0.5, 0.4431], ["Si", 0.5, 0.8333, 0.4431], ["Si", 0.5, 0.3333, 0.4431], ["Si", 0.6667, 0.6667, 0.4431], ["Si", 0.8333, 0.0, 0.4431], ["Si", 0.6667, 0.1667, 0.4431], ["Si", 0.8333, 0.5, 0.4431], ["Si", 0.0, 0.8333, 0.4431], ["Si", 0.0, 0.3333, 0.4431], ["C", 1.0, 0.5, 0.4292], ["C", 0.1667, 0.8333, 0.4292], ["C", 0.0, 0.0, 0.4292], ["C", 0.1667, 0.3333, 0.4292], ["C", 0.3333, 0.6667, 0.4292], ["C", 0.3333, 0.1667, 0.4292], ["C", 0.5, 0.5, 0.4292], ["C", 0.6667, 0.8333, 0.4292], ["C", 0.5, 1.0, 0.4292], ["C", 0.6667, 0.3333, 0.4292], ["C", 0.8333, 0.6667, 0.4292], ["C", 0.8333, 0.1667, 0.4292], ["Si", 1.0, 0.5, 0.3869], ["Si", 0.1667, 0.8333, 0.3869], ["Si", 0.0, 0.0, 0.3869], ["Si", 0.1667, 0.3333, 0.3869], ["Si", 0.3333, 0.6667, 0.3869], ["Si", 0.3333, 0.1667, 0.3869], ["Si", 0.5, 0.5, 0.3869], ["Si", 0.6667, 0.8333, 0.3869], ["Si", 0.5, 1.0, 0.3869], ["Si", 0.6667, 0.3333, 0.3869], ["Si", 0.8333, 0.6667, 0.3869], ["Si", 0.8333, 0.1667, 0.3869], ["C", 0.1667, 0.6667, 0.3728], ["C", 0.3333, 0.0, 0.3728], ["C", 0.1667, 0.1667, 0.3728], ["C", 0.3333, 0.5, 0.3728], ["C", 0.5, 0.8333, 0.3728], ["C", 0.5, 0.3333, 0.3728], ["C", 0.6667, 0.6667, 0.3728], ["C", 0.8333, 0.0, 0.3728], ["C", 0.6667, 0.1667, 0.3728], ["C", 0.8333, 0.5, 0.3728], ["C", 0.0, 0.8333, 0.3728], ["C", 0.0, 0.3333, 0.3728], ["H", 0.1667, 0.6667, 0.349], ["H", 0.3333, 0.0, 0.349], ["H", 0.1667, 0.1667, 0.349], ["H", 0.3333, 0.5, 0.349], ["H", 0.5, 0.8333, 0.349], ["H", 0.5, 0.3333, 0.349], ["H", 0.6667, 0.6667, 0.349], ["H", 0.8333, 0.0, 0.349], ["H", 0.6667, 0.1667, 0.349], ["H", 0.8333, 0.5, 0.349], ["H", 0.0, 0.8333, 0.349], ["H", 0.0, 0.3333, 0.349], ["Si", 0.992, 0.4966, 0.0002], ["Si", 0.1608, 0.832, 0.0004], ["Si", 0.9926, 0.9949, 0.0003], ["Si", 0.1606, 0.3355, 0.9985], ["Si", 0.3286, 0.6622, 0.0006], ["Si", 0.3287, 0.1644, 0.0023], ["Si", 0.4919, 0.4891, 0.9978], ["Si", 0.6614, 0.8349, 0.9981], ["Si", 0.4924, 0.9944, 0.9982], ["Si", 0.6621, 0.3331, 0.0008], ["Si", 0.8303, 0.6649, 0.0011], ["Si", 0.8329, 0.1643, 0.0008], ["C", 0.1621, 0.6643, 0.0134], ["C", 0.3299, 0.9976, 0.0145], ["C", 0.1603, 0.166, 0.0127], ["C", 0.3304, 0.4959, 0.0133], ["C", 0.4949, 0.8307, 0.0136], ["C", 0.4954, 0.3304, 0.0148], ["C", 0.6594, 0.663, 0.0113], ["C", 0.8287, 0.9966, 0.0145], ["C", 0.6626, 0.1632, 0.0123], ["C", 0.8286, 0.4986, 0.0152], ["C", 0.9954, 0.8317, 0.015], ["C", 0.9964, 0.3325, 0.0147], ["Si", 0.1656, 0.6662, 0.0559], ["Si", 0.3332, 0.9992, 0.0563], ["Si", 0.165, 0.1668, 0.0558], ["Si", 0.333, 0.4988, 0.0557], ["Si", 0.4994, 0.8332, 0.0558], ["Si", 0.4994, 0.3334, 0.0565], ["Si", 0.6646, 0.6658, 0.0551], ["Si", 0.8324, 0.999, 0.0562], ["Si", 0.6657, 0.1656, 0.0555], ["Si", 0.8328, 0.4998, 0.0566], ["Si", 0.9993, 0.8331, 0.0566], ["Si", 0.9997, 0.3333, 0.0563], ["C", 0.1667, 0.5, 0.0701], ["C", 0.3333, 0.8333, 0.0701], ["C", 0.1667, 1.0, 0.0701], ["C", 0.3333, 0.3333, 0.0701], ["C", 0.5, 0.6667, 0.0701], ["C", 0.5, 0.1667, 0.0701], ["C", 0.6667, 0.5, 0.0701], ["C", 0.8333, 0.8333, 0.0701], ["C", 0.6667, 1.0, 0.0701], ["C", 0.8333, 0.3333, 0.0701], ["C", 0.0, 0.6667, 0.0701], ["C", 0.0, 0.1667, 0.0701], ["Si", 0.1667, 0.5, 0.1124], ["Si", 0.3333, 0.8333, 0.1124], ["Si", 0.1667, 1.0, 0.1124], ["Si", 0.3333, 0.3333, 0.1124], ["Si", 0.5, 0.6667, 0.1124], ["Si", 0.5, 0.1667, 0.1124], ["Si", 0.6667, 0.5, 0.1124], ["Si", 0.8333, 0.8333, 0.1124], ["Si", 0.6667, 1.0, 0.1124], ["Si", 0.8333, 0.3333, 0.1124], ["Si", 0.0, 0.6667, 0.1124], ["Si", 0.0, 0.1667, 0.1124], ["C", 0.1667, 0.6667, 0.1265], ["C", 0.3333, 0.0, 0.1265], ["C", 0.1667, 0.1667, 0.1265], ["C", 0.3333, 0.5, 0.1265], ["C", 0.5, 0.8333, 0.1265], ["C", 0.5, 0.3333, 0.1265], ["C", 0.6667, 0.6667, 0.1265], ["C", 0.8333, 0.0, 0.1265], ["C", 0.6667, 0.1667, 0.1265], ["C", 0.8333, 0.5, 0.1265], ["C", 0.0, 0.8333, 0.1265], ["C", 0.0, 0.3333, 0.1265], ["Si", 0.1667, 0.6667, 0.1686], ["Si", 0.3333, 0.0, 0.1686], ["Si", 0.1667, 0.1667, 0.1686], ["Si", 0.3333, 0.5, 0.1686], ["Si", 0.5, 0.8333, 0.1686], ["Si", 0.5, 0.3333, 0.1686], ["Si", 0.6667, 0.6667, 0.1686], ["Si", 0.8333, 0.0, 0.1686], ["Si", 0.6667, 0.1667, 0.1686], ["Si", 0.8333, 0.5, 0.1686], ["Si", 0.0, 0.8333, 0.1686], ["Si", 0.0, 0.3333, 0.1686], ["C", 1.0, 0.5, 0.1825], ["C", 0.1667, 0.8333, 0.1825], ["C", 0.0, 0.0, 0.1825], ["C", 0.1667, 0.3333, 0.1825], ["C", 0.3333, 0.6667, 0.1825], ["C", 0.3333, 0.1667, 0.1825], ["C", 0.5, 0.5, 0.1825], ["C", 0.6667, 0.8333, 0.1825], ["C", 0.5, 1.0, 0.1825], ["C", 0.6667, 0.3333, 0.1825], ["C", 0.8333, 0.6667, 0.1825], ["C", 0.8333, 0.1667, 0.1825], ["Si", 1.0, 0.5, 0.2248], ["Si", 0.1667, 0.8333, 0.2248], ["Si", 0.0, 0.0, 0.2248], ["Si", 0.1667, 0.3333, 0.2248], ["Si", 0.3333, 0.6667, 0.2248], ["Si", 0.3333, 0.1667, 0.2248], ["Si", 0.5, 0.5, 0.2248], ["Si", 0.6667, 0.8333, 0.2248], ["Si", 0.5, 1.0, 0.2248], ["Si", 0.6667, 0.3333, 0.2248], ["Si", 0.8333, 0.6667, 0.2248], ["Si", 0.8333, 0.1667, 0.2248], ["C", 0.1667, 0.6667, 0.2389], ["C", 0.3333, 0.0, 0.2389], ["C", 0.1667, 0.1667, 0.2389], ["C", 0.3333, 0.5, 0.2389], ["C", 0.5, 0.8333, 0.2389], ["C", 0.5, 0.3333, 0.2389], ["C", 0.6667, 0.6667, 0.2389], ["C", 0.8333, 0.0, 0.2389], ["C", 0.6667, 0.1667, 0.2389], ["C", 0.8333, 0.5, 0.2389], ["C", 0.0, 0.8333, 0.2389], ["C", 0.0, 0.3333, 0.2389], ["H", 0.1667, 0.6667, 0.2628], ["H", 0.3333, 0.0, 0.2628], ["H", 0.1667, 0.1667, 0.2628], ["H", 0.3333, 0.5, 0.2628], ["H", 0.5, 0.8333, 0.2628], ["H", 0.5, 0.3333, 0.2628], ["H", 0.6667, 0.6667, 0.2628], ["H", 0.8333, 0.0, 0.2628], ["H", 0.6667, 0.1667, 0.2628], ["H", 0.8333, 0.5, 0.2628], ["H", 0.0, 0.8333, 0.2628], ["H", 0.0, 0.3333, 0.2628], ["O", 0.0161, 0.2067, 0.8141], ["Ti", 0.9657, 0.6208, 0.738], ["Ti", 0.8632, 0.0307, 0.8214], ["Ti", 0.0961, 0.8061, 0.8444], ["Ti", 0.3606, 0.0095, 0.6776], ["O", 0.4902, 0.0133, 0.6485], ["O", 0.2153, 0.4549, 0.7878], ["N", 0.6707, 0.0003, 0.9115], ["O", 0.7758, 0.0314, 0.8563], ["O", 0.1125, 0.6586, 0.8603], ["O", 0.5104, 0.5304, 0.6481], ["Ti", 0.9532, 0.0861, 0.7287], ["O", 0.7215, 0.2224, 0.8067], ["O", 0.9717, 0.9747, 0.9634], ["Ti", 0.2672, 0.1642, 0.7234], ["Si", 0.4573, 0.3812, 0.9273], ["Ti", 0.5914, 0.0536, 0.8329], ["O", 0.8298, 0.3636, 0.6988], ["O", 0.8578, 0.1651, 0.9643], ["Ti", 0.7845, 0.6623, 0.8837], ["O", 0.5965, 0.5857, 0.7581], ["N", 0.6625, 0.8656, 0.9603], ["O", 0.3108, 0.8889, 0.7528], ["N", 0.3575, 0.4418, 0.9084], ["N", 0.7897, 0.4776, 0.7514], ["Si", 0.0233, 0.9094, 0.7774], ["N", 0.1838, 0.0011, 0.6976], ["O", 0.3262, 0.6525, 0.9643], ["N", 0.1871, 0.4435, 0.8496], ["O", 0.6086, 0.1977, 0.7544], ["N", 0.3624, 0.6736, 0.6493], ["Ti", 0.8368, 0.997, 0.9349], ["N", 0.3427, 0.8318, 0.6979], ["Ti", 0.0434, 0.8584, 0.6729], ["N", 0.3715, 0.6642, 0.7465], ["N", 0.9765, 0.9734, 0.6501], ["O", 0.8304, 0.9667, 0.6994], ["O", 0.9879, 0.4405, 0.8101], ["O", 0.0917, 0.2249, 0.7059], ["O", 0.4396, 0.3454, 0.8537], ["Ti", 0.316, 0.0118, 0.9443], ["O", 0.1601, 0.9602, 0.9139], ["Ti", 0.8271, 0.5031, 0.6723], ["Si", 0.2444, 0.0829, 0.8882], ["Si", 0.4052, 0.8314, 0.7327], ["N", 0.0737, 0.0404, 0.7512], ["O", 0.2408, 0.977, 0.8605], ["N", 0.443, 0.7564, 0.9125], ["O", 0.9141, 0.6502, 0.9129], ["Ti", 0.9815, 0.3325, 0.9401], ["N", 0.1541, 0.8504, 0.9623], ["O", 0.9173, 0.3764, 0.8634], ["Ti", 0.8117, 0.4742, 0.9399], ["Ti", 0.5891, 0.8429, 0.8803], ["O", 0.9328, 0.7511, 0.7604], ["O", 0.0958, 0.5836, 0.7545], ["O", 0.945, 0.1797, 0.9106], ["Ti", 0.4933, 0.3443, 0.677], ["O", 0.8596, 0.8609, 0.9138], ["O", 0.1834, 0.337, 0.6508], ["O", 0.6706, 0.3614, 0.6472], ["O", 0.4926, 0.8736, 0.8511], ["Ti", 0.9863, 0.8161, 0.9383], ["Ti", 0.7902, 0.1908, 0.8904], ["Si", 0.2997, 0.8868, 0.7888], ["Ti", 0.3092, 0.5754, 0.9272], ["O", 0.9185, 0.908, 0.8039], ["N", 0.1839, 0.8416, 0.6507], ["O", 0.6187, 0.3972, 0.8024], ["O", 0.66, 0.3528, 0.9649], ["O", 0.1485, 0.353, 0.9618], ["N", 0.4041, 0.2053, 0.9082], ["O", 0.8733, 0.5969, 0.8118], ["Ti", 0.7403, 0.5658, 0.7808], ["O", 0.1826, 0.5069, 0.6945], ["O", 0.5748, 0.9425, 0.7412], ["N", 0.4654, 0.1916, 0.7027], ["N", 0.6702, 0.8347, 0.6486], ["O", 0.3314, 0.1611, 0.9656], ["O", 0.694, 0.9774, 0.8011], ["Ti", 0.4692, 0.5677, 0.7301], ["O", 0.2722, 0.7276, 0.7986], ["O", 0.361, 0.1832, 0.6485], ["N", 0.967, 0.4797, 0.9621], ["N", 0.8084, 0.3251, 0.9175], ["Si", 0.2029, 0.3704, 0.6865], ["N", 0.4416, 0.032, 0.8044], ["Ti", 0.6877, 0.0846, 0.7681], ["O", 0.126, 0.4989, 0.9063], ["Si", 0.2373, 0.6029, 0.7725], ["O", 0.5404, 0.6844, 0.698], ["O", 0.8449, 0.6673, 0.9645], ["O", 0.3675, 0.2099, 0.761], ["Si", 0.5448, 0.893, 0.9387], ["O", 0.4701, 0.4559, 0.9609], ["Si", 0.1008, 0.3836, 0.8156], ["Ti", 0.8167, 0.4103, 0.8273], ["O", 0.6248, 0.4648, 0.913], ["N", 0.3559, 0.3789, 0.7034], ["O", 0.0091, 0.5236, 0.6492], ["Si", 0.5218, 0.6862, 0.6623], ["O", 0.8635, 0.156, 0.7526], ["N", 0.468, 0.9761, 0.959], ["O", 0.6468, 0.7085, 0.873], ["O", 0.1639, 0.1673, 0.8759], ["Si", 0.8274, 0.9788, 0.6631], ["Ti", 0.5041, 0.217, 0.7851], ["Ti", 0.2156, 0.6739, 0.6735], ["O", 0.1479, 0.8898, 0.7983], ["Si", 0.087, 0.4989, 0.8704], ["O", 0.9408, 0.7923, 0.8598], ["Ti", 0.291, 0.3614, 0.8702], ["Ti", 0.5721, 0.3244, 0.8767], ["N", 0.6257, 0.1933, 0.8627], ["Ti", 0.678, 0.3318, 0.7206], ["O", 0.9864, 0.6743, 0.6973], ["O", 0.8536, 0.6701, 0.6482], ["O", 0.742, 0.4952, 0.8619], ["O", 0.8342, 0.1276, 0.6495], ["N", 0.6668, 0.475, 0.6968]]}, "definitions": "The barrier for holes is the channel's valence edge less the insulator's, and that for electrons is the insulator's conduction edge less the channel's. By our own rule, the glass's valence edge passes over one filled level for every 20 anions, which in oxides usually puts it 0.2 to 0.7 eV under the highest, and with nitrogen can put it further. Its conduction edge passes over up to as many empty levels that are spread over fewer than ten atoms.", "run_times": ["r²SCAN and HSE06 on the channel's crystal (8 atoms): 8 s on 16 vCPUs (Intel Xeon).", "melt, quench and vibrations of the glass with PET-MAD, 6 runs (110 atoms): 1,357 to 1,511 s each on 4 vCPUs (Intel Xeon).", "r²SCAN relaxation of the glass in the DFT code, 6 runs (110 atoms): 198 to 431 s each on 16 vCPUs (AMD EPYC, Intel Xeon).", "levels of the glass in the DFT code, once with HSE06 and twice with dielectric-dependent PBE0, 6 runs (110 atoms): 346 to 658 s each on 16 vCPUs (AMD EPYC, Intel Xeon).", "melt and quench of the insulator on the channel with PET-MAD, 10 runs (288 atoms): 726 to 2,466 s each on 16 vCPUs (AMD EPYC, Intel Xeon).", "r²SCAN relaxation of the stack in the DFT code, 10 runs (384 atoms): 196 to 513 s each on 16 vCPUs (AMD EPYC, Intel Xeon)."]}